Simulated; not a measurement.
{"formula": "Ta2O5", "space_group": "C2/c", "property": "a dopant's or impurity's charge states, levels and formation energy", "of": {"defect": "Ti on Ta's site"}, "series": ["Guests on Ta's site in Ta2O5 (C2/c)", "Ti on Ta's site in different crystals"], "results": {"r²SCAN": {"method": {"name": "r²SCAN supercell at one k-point, searched from several starting structures in PBEsol, corrected for its size, and set against HSE06's band edges, with the energies of the states that are stable or nearly so from a larger supercell of 168 atoms", "program": "VASP 6.6.1 for the supercells and the alignment of the band edges, and our DFT code for the host's permittivities, gap in HSE06 and competing phases, with our own scripts for the search, the relaxations and the size correction", "known_error": "As it's run here, against 45 measured levels of 3d metals on a site (19 in Si or Ge), this method was 0.21 eV off on average, or 17% of the gap (101% at worst), and mostly too high, where guessing mid-gap is 24% off. Any that it didn't find in the gap (8) count as at its edge. That missed our pass mark, since it often mistook the change from one guest to another. As it's run here, 30 levels of 3d metals were 0.19 eV from measured ones on average, or 22% of their mean depth, and mostly too high. Any that it didn't find in the gap (1) count as at its edge. The tests of the method as it's run here weren't blind: the calculation, and our rules for which values count, were refined after results on those cases had been seen, though nothing was fitted to them. With earlier builds and no larger supercell, a blind test passed our mark on 28 levels of Ti to Cu, nearly all in tetrahedral semiconductors, whose depths were 0.18 eV from measured ones on average (21% of the mean depth), though both in gaps of over 3.5 eV were 0.8 eV too high. Formation energies were checked only for 8 interstitial 3d metals in Si, and were 0.43 eV (16%) from measured ones on average, and mostly too low.", "formation_energies": "They are VASP's, all lowered by 0.01 eV, which is our DFT code's difference from it on single points at a charge of −1, each with its own elements. That is because VASP's PAW files here are lighter."}, "values": {"host_band_gap_in_HSE06_eV": 4.74, "stable_charges": [1, -1, -2], "transition_levels": [{"charges": "+1/-1", "above_valence_band_eV": 0.95, "below_conduction_band_eV": 3.79}, {"charges": "-1/-2", "above_valence_band_eV": 4.38, "below_conduction_band_eV": 0.36}], "formation_energy_with_fermi_level_at_valence_band_top_eV": {"+1": 1.03, "0": 2.1, "-1": 2.93, "-2": 7.31}, "formation_energy_with_fermi_level_in_mid_gap_eV": 0.56, "growth_for_these_energies": {"favours_the_defect": "most", "chemical_potentials_from_elements_at_0_K_eV": {"Ti": -7.8, "Ta": -8.07}, "in_equilibrium_with": ["O₂ gas at 1000 K and 1 bar", "solid TiO₂ from the Materials Project"]}, "unpaired_electrons": {"+1": 0, "-1": 0, "-2": 1}, "capture_of_a_carrier": {"charge_before": 0, "captures": "electron", "zero_phonon_line_eV": 3.9, "relaxation_energy_eV": 1.14, "mean_phonon_energy_meV": 54, "huang_rhys_factor": 21.1, "classical_barrier_to_nonradiative_capture_eV": 1.67, "emission_peak_if_radiative_eV": 2.76, "emission_width_at_300_K_eV": 0.66}, "further_charges_may_be_stable": true}, "bader_charges": {"method": "Bader's partition of r²SCAN's density in our DFT code, on VASP's structures and spins, in units of e. They are usually much smaller than formal charges.", "by_the_cell's_charge": {"+1": {"guest": 2.33, "atom_that_it_replaces": 3.05, "nearest_neighbours": [{"element": "O", "count": 5, "mean_charge": -0.97, "in_the_perfect_crystal": -1.22}]}, "−1": {"guest": 2.36, "atom_that_it_replaces": 3.05, "nearest_neighbours": [{"element": "O", "count": 5, "mean_charge": -1.19, "in_the_perfect_crystal": -1.22}]}, "−2": {"guest": 2.17, "atom_that_it_replaces": 3.05, "nearest_neighbours": [{"element": "O", "count": 6, "mean_charge": -1.22, "in_the_perfect_crystal": -1.23}]}}}, "second_code": {"method": "Our DFT code repeated the stable states in r²SCAN as single points on VASP's structures and spins, with its own PAW files and its own energies of the elements. It then searched each for a lower electronic state, with the spin free and the atoms held. The structures, the band edges, any change in a larger supercell and any hydrogen-like estimate are taken from the first calculation, so those aren't checked.", "levels_above_valence_band": {"(+1/−1)": {"VASP_eV": 0.95, "dft_eV": 0.98, "difference_as_percent_of_the_gap": 0.6}, "(−1/−2)": {"VASP_eV": 4.38, "dft_eV": 4.39, "difference_as_percent_of_the_gap": 0.3}}, "formation_energy_from_the_elements_in_mid_gap": {"VASP_eV": 0.84, "dft_eV": 0.82, "difference_as_percent": -1.6}, "search_by_charge": {"+1": "It found no state more than 0.05 eV lower.", "−1": "It found no state more than 0.05 eV lower.", "−2": "It found no state more than 0.05 eV lower."}}, "g0w0": {"method": "Our DFT code ran G₀W₀ from r²SCAN, without spin–orbit coupling, on the host's own cell, with a k-mesh of 3×3×3, and on the defect's closed shells, with the supercell's 70 sites and one k-point. A closed shell's quasiparticle gives the level with the atoms held, and our own code corrects that for the cell's size, taking its charge as a point. VASP's energy of the relaxation that follows is added where an electron leaves, and subtracted where one arrives. A level that takes several electrons at once is the mean of its steps. These levels weren't converged in the cell's size or checked against measurements, and a d or f level can depend strongly on the functional from which G₀W₀ starts.", "host's_gap_eV": 4.9, "levels": {"(+1/−1)": {"r²SCAN's_level_as_percent_of_HSE06's_gap": 20, "G₀W₀'s_level_above_its_valence_band_eV": 0.9, "as_percent_of_its_gap": 18, "steps": [{"from_charge": 1, "to_charge": 0, "G₀W₀'s_level_with_the_atoms_held_eV": 4.74, "r²SCAN's_relaxation_energy_eV": 3.35, "change_in_a_larger_supercell_eV": -0.03}, {"from_charge": -1, "to_charge": 0, "G₀W₀'s_level_with_the_atoms_held_eV": 0.06, "r²SCAN's_relaxation_energy_eV": 0.37, "change_in_a_larger_supercell_eV": 0.01}]}, "(−1/−2)": {"r²SCAN's_level_as_percent_of_HSE06's_gap": 92, "G₀W₀'s_level_above_its_valence_band_eV": 4.63, "as_percent_of_its_gap": 95, "steps": [{"from_charge": -1, "to_charge": -2, "G₀W₀'s_level_with_the_atoms_held_eV": 5.0, "r²SCAN's_relaxation_energy_eV": 0.44, "change_in_a_larger_supercell_eV": 0.08}]}}}}, "HSE06": {"method": {"name": "HSE06 supercell at one k-point, with the atoms relaxed from where r²SCAN left them after a search in PBEsol, and corrected for its size, with r²SCAN's changes of energy in a larger supercell of 168 atoms", "program": "Our DFT code, after the semilocal runs in VASP 6.6.1, with our own scripts for the search, the relaxations and the size correction", "known_error": "As it's run here, against 45 measured levels of 3d metals on a site (19 in Si or Ge), this method was 0.18 eV off on average, or 16% of the gap (101% at worst), where guessing mid-gap is 24% off. Any that it didn't find in the gap (7) count as at its edge. That missed our pass mark, since it often mistook the change from one guest to another. As it's run here, 30 levels of 3d metals were 0.18 eV from measured ones on average, or 21% of their mean depth. Any that it didn't find in the gap (5) count as at its edge. The tests of the method as it's run here weren't blind: the calculation, and our rules for which values count, were refined after results on those cases had been seen, though nothing was fitted to them."}, "values": {"host_band_gap_eV": 4.75, "stable_charges": [1, -1, -2], "transition_levels": [{"charges": "+1/-1", "above_valence_band_eV": 1.1, "below_conduction_band_eV": 3.65}, {"charges": "-1/-2", "above_valence_band_eV": 4.26, "below_conduction_band_eV": 0.49}], "further_charges_may_be_stable": true}}, "DD-RSH-CAM": {"method": {"name": "DD-RSH-CAM supercell at one k-point, with the atoms relaxed from where r²SCAN left them after a search in PBEsol, and corrected for its size, with r²SCAN's changes of energy in a larger supercell of 168 atoms", "program": "Our DFT code, after the semilocal runs in VASP 6.6.1, with our own scripts for the search, the relaxations and the size correction", "known_error": "As it's run here, against 42 measured levels of 3d metals on a site (19 in Si or Ge), this method was 0.23 eV off on average, or 19% of the gap (89% at worst), where guessing mid-gap is 24% off. Any that it didn't find in the gap (7) count as at its edge. That missed our pass mark, since it often mistook the change from one guest to another. It gave no value for 3 more. As it's run here, 27 levels of 3d metals were 0.44 eV from measured ones on average, or 51% of their mean depth. We count that as a miss. Any that it didn't find in the gap (7) count as at its edge. It gave no value for 3 more, which may be the harder ones. The tests of the method as it's run here weren't blind: the calculation, and our rules for which values count, were refined after results on those cases had been seen, though nothing was fitted to them."}, "values": {"host_band_gap_eV": 5.64, "stable_charges": [1, -1, -2], "further_charges_may_be_stable": true, "transition_levels": [{"charges": "+1/-1", "below_conduction_band_eV": 3.88}, {"charges": "-1/-2", "above_valence_band_eV": 4.59, "below_conduction_band_eV": 1.06}]}}}, "formation_energy_from_the_elements_in_mid_gap": {"about": "The guest comes from its element at 0 K, and any atom that it replaces returns to its own, so no compound limits their chemical potentials. The Fermi level is in the middle of HSE06's gap, and each method has its own lowest charge there. The elements have r²SCAN's structures and magnetic orders in each method, but for weak moments and moves worth under 0.05 eV, and any change that r²SCAN found in a larger supercell is added in each. Unless it's noted otherwise, the r²SCAN and rev-vdW-DF2 values are VASP's, shifted by our DFT code's difference from it on single points in r²SCAN. The HSE06 value comes from the same code and supercells as its levels, with no dispersion forces. The rev-vdW-DF2 value comes from single points in VASP on r²SCAN's structures and spins, at each charge within 0.5 eV of the lowest in r²SCAN. HSE06's and rev-vdW-DF2's formation energies haven't been checked against measurements. HSE06's value rests on elemental Ta and Ti, and a hybrid is poorly suited to a metal with partly filled d bands.", "r²SCAN": {"program": "VASP, shifted towards our DFT code", "charge": -1, "energy_eV": 0.82}, "HSE06": {"program": "our DFT code", "charge": -1, "energy_eV": 0.79, "by_charge_with_fermi_level_at_valence_band_top_eV": {"+1": 0.96, "−1": 3.16, "−2": 7.42}}, "rev-vdW-DF2": {"program": "VASP, shifted towards our DFT code", "charge": -1, "energy_eV": 0.69}, "agreement": {"on_the_sign": "they agree", "spread_eV": 0.13, "spread_as_percent_of_the_mean_size": 17}}, "explaining_quantities": {"about": "These are for the first supercell, and the charges that came out stable, except those whose energy is only an estimate. Each functional relaxes from the last one's structure, and stops once it's predicted to gain under 8 meV more (16 in r²SCAN, after its first step), so distances may be a few hundredths of an Å off its own minimum, or still the last one's. One k-point can split bonds that should be equal, by as much as 6% for a soft centre in a narrow gap, and so a splitting of that size doesn't show a real distortion. A guest's move off its site may be false too. Orbitals are Kohn–Sham ones at the supercell's one k-point, which misses the band edges, and count from that functional's own valence-band top with no correction for the cell's charge, so they aren't transition levels. The nearest atoms needn't all be bonded.", "host_band_edges_on_r²SCAN's_structure_with_the_mean_potentials_aligned": {"r²SCAN": {"valence_band_top_eV": 0.0, "conduction_band_bottom_eV": 3.63}, "HSE06": {"valence_band_top_eV": -0.72, "conduction_band_bottom_eV": 4.02}}, "host_static_permittivity_in_r²SCAN_principal_values": [20.1, 29.1, 47.3], "r²SCAN": {"moments_and_shares": "within VASP's atomic spheres", "nearest_atoms_of_the_replaced_atom_Å": {"O": [1.84, 1.91, 1.99, 1.99, 2.13, 2.16]}, "by_charge": {"+1": {"nearest_atoms_Å": {"O": [1.79, 1.83, 1.88, 2.05, 2.14, 2.28]}, "guest_off_its_site_Å": 0.21, "largest_move_of_a_host_atom_Å": 0.71, "the_cell's_moment_μB": 0, "highest_filled_orbital": {"eV": -0.05, "percent_on_the_guest": 0}, "lowest_empty_orbital": {"eV": 3.44, "percent_on_the_guest": 2}}, "-1": {"no_atom_moved_in_this_functional": true, "nearest_atoms_Å": {"O": [1.79, 1.88, 1.95, 2.01, 2.14, 2.18]}, "guest_off_its_site_Å": 0.02, "largest_move_of_a_host_atom_Å": 0.07, "the_cell's_moment_μB": 0, "highest_filled_orbital": {"eV": -0.08, "percent_on_the_guest": 0}, "lowest_empty_orbital": {"eV": 3.58, "percent_on_the_guest": 50}}, "-2": {"nearest_atoms_Å": {"O": [1.85, 1.94, 1.99, 2.06, 2.17, 2.18]}, "guest_off_its_site_Å": 0.02, "largest_move_of_a_host_atom_Å": 0.1, "the_cell's_moment_μB": 1, "moment_on_the_guest_μB": 0.6, "highest_filled_orbital": {"eV": 3.44, "percent_on_the_guest": 58}, "lowest_empty_orbital": {"eV": 3.72, "percent_on_the_guest": 6}}}}, "HSE06": {"moments_and_shares": "Hirshfeld's and Voronoi's, in our DFT code", "nearest_atoms_of_the_replaced_atom_Å": {"O": [1.83, 1.91, 1.98, 1.99, 2.12, 2.15]}, "by_charge": {"+1": {"nearest_atoms_Å": {"O": [1.81, 1.88, 2.03, 2.12, 2.29]}, "guest_off_its_site_Å": 0.22, "largest_move_of_a_host_atom_Å": 0.71, "the_cell's_moment_μB": 0, "highest_filled_orbital": {"eV": -0.06, "percent_on_the_guest": 0}, "lowest_empty_orbital": {"eV": 4.81, "percent_on_the_guest": 6}}, "-1": {"nearest_atoms_Å": {"O": [1.77, 1.87, 1.95, 2.02, 2.14, 2.19]}, "guest_off_its_site_Å": 0.03, "largest_move_of_a_host_atom_Å": 0.08, "the_cell's_moment_μB": 0, "highest_filled_orbital": {"eV": -0.11, "percent_on_the_guest": 0}, "lowest_empty_orbital": {"eV": 4.77, "percent_on_the_guest": 31}}, "-2": {"nearest_atoms_Å": {"O": [1.86, 1.99, 2.01, 2.12, 2.17, 2.17]}, "guest_off_its_site_Å": 0.04, "largest_move_of_a_host_atom_Å": 0.13, "the_cell's_moment_μB": 1, "moment_on_the_guest_μB": 0.84, "highest_filled_orbital": {"eV": 3.17, "percent_on_the_guest": 74}, "lowest_empty_orbital": {"eV": 4.88, "percent_on_the_guest": 0}}}}, "DD-RSH-CAM": {"moments_and_shares": "Hirshfeld's and Voronoi's, in our DFT code", "nearest_atoms_of_the_replaced_atom_Å": {"O": [1.82, 1.9, 1.98, 1.99, 2.12, 2.14]}, "by_charge": {"+1": {"nearest_atoms_Å": {"O": [1.8, 1.87, 2.01, 2.11, 2.28]}, "guest_off_its_site_Å": 0.21, "largest_move_of_a_host_atom_Å": 0.7, "the_cell's_moment_μB": 0, "highest_filled_orbital": {"eV": -0.06, "percent_on_the_guest": 0}, "lowest_empty_orbital": {"eV": 5.72, "percent_on_the_guest": 3}}, "-1": {"nearest_atoms_Å": {"O": [1.87, 1.94, 2.02, 2.14, 2.17]}, "guest_off_its_site_Å": 0.03, "largest_move_of_a_host_atom_Å": 0.08, "the_cell's_moment_μB": 0, "highest_filled_orbital": {"eV": -0.12, "percent_on_the_guest": 0}, "lowest_empty_orbital": {"eV": 5.73, "percent_on_the_guest": 10}}, "-2": {"nearest_atoms_Å": {"O": [1.87, 2.0, 2.0, 2.13, 2.15, 2.17]}, "guest_off_its_site_Å": 0.05, "largest_move_of_a_host_atom_Å": 0.13, "the_cell's_moment_μB": 1, "moment_on_the_guest_μB": 0.87, "highest_filled_orbital": {"eV": 2.6, "percent_on_the_guest": 75}, "lowest_empty_orbital": {"eV": 5.76, "percent_on_the_guest": 0}}}}}, "structure": {"host": {"relaxed_in": "r²SCAN", "relaxed_by": "our DFT code", "cell": {"a": 12.823, "b": 4.867, "c": 5.535, "beta": 103.8}, "sites": [["Ta", "8f", 0.1403, 0.2463, 0.2657], ["O", "4e", 0, 0.1033, 0.25], ["O", "8f", 0.1103, 0.4453, 0.9752], ["O", "8f", 0.2049, 0.0705, 0.6276]], "starting_structure": "a calculated one from the Open Quantum Materials Database"}, "defect_in_r²SCAN": {"supercell_vectors_Å": [[6.411, -7.301, 0.028], [-7.755, -2.434, 5.341], [-5.068, -7.301, -5.397]], "the_16_nearest_atoms_from_the_guest_by_charge_Å": {"+1": [["O", 0.02, 1.07, -1.44], ["O", -1.75, -0.53, 0.09], ["O", 1.05, -1.42, -0.64], ["O", 0.06, 1.69, 1.16], ["O", 1.47, 1.27, 0.91], ["O", 0.38, -0.73, 2.13], ["O", -1.08, -1.56, -2.62], ["O", 2.85, -1.21, 1.47], ["Ta", 0.7, -2.27, -2.56], ["Ta", 2.15, 0.11, 2.75], ["O", -2.87, 1.66, -1.13], ["Ta", -3.51, 0.13, -0.05], ["O", -0.64, -3.23, 1.27], ["O", 2.54, 1.73, -1.88], ["Ta", 0.66, 2.6, -2.47], ["Ta", -0.64, -2.24, 2.82]], "-1": [["O", 0.02, 0.93, -1.52], ["O", -1.74, -0.71, -0.08], ["O", -0.65, 1.46, 1.12], ["O", 1.03, -1.57, -0.73], ["O", 1.86, 0.87, 0.61], ["O", 0.35, -0.88, 1.97], ["Ta", 2.15, 0.01, 2.52], ["O", -1.12, -1.71, -2.77], ["O", -2.89, 1.48, -1.29], ["Ta", -3.49, -0.05, -0.17], ["O", 1.01, 3.31, -0.72], ["O", 2.87, -1.49, 1.43], ["Ta", 0.66, -2.39, -2.63], ["Ta", 0.65, 2.41, -2.64], ["O", 2.53, 1.56, -2.09], ["O", -0.68, -3.4, 1.14]], "-2": [["O", 0.0, 0.97, -1.58], ["O", -1.79, -0.73, -0.08], ["O", -0.69, 1.5, 1.11], ["O", 1.06, -1.59, -0.77], ["O", 1.88, 0.9, 0.59], ["O", 0.35, -0.87, 1.96], ["Ta", 2.14, 0.04, 2.48], ["O", -1.13, -1.68, -2.8], ["Ta", -3.49, -0.05, -0.21], ["O", 2.86, -1.48, 1.41], ["O", -2.91, 1.5, -1.31], ["O", 1.01, 3.33, -0.74], ["Ta", 0.64, -2.36, -2.62], ["Ta", 0.62, 2.4, -2.64], ["O", -0.69, -3.38, 1.12], ["Ta", -0.67, -2.38, 2.67]]}}}, "notes": {"on all the methods": ["Charges from +1 to −2 were calculated, in a supercell of 70 atoms whose images lie 9.7 Å apart. There, at one mean-value k-point, away from Γ, VASP relaxed 54 defect structures with PBEsol, and then, with r²SCAN, the best at each charge that the defect held. A relaxation stops, often at its first step in the second functional, once it is predicted to gain under 4 meV more in the first or 8 meV in the second (16 after its first step), and that gain is counted. One that runs out of steps may have up to 50 meV left. The size correction (after Kumagai and Oba) uses a static permittivity of 20 to 47 by axis. Of the structures in PBEsol, 24 began from random distortions, at charges of +1, 0, −1 and −2. Where PBEsol left other forms near the best there, the lowest few were relaxed in r²SCAN too. That stage found no clearly lower state that is counted.", "This Ti has no valence electron left to give once the defect's charge is −1, so at +1 the further holes are on the host's atoms.", "Only the nearest neighbours are listed, so longer bonds may be left out.", "Every value leaves out spin–orbit coupling, which in r²SCAN narrows the host's gap by 0.03 eV (1%).", "The host was relaxed with its symmetry kept. On a coarser k-mesh that both codes took, VASP's gap with the supercell's PAW files differs from our DFT code's in HSE06 by −0.093 eV (−2.0%), and in DD-RSH-CAM by −0.162 eV (−2.9%). The conduction-band bottom is set by our DFT code's gap, so depths below it from VASP's cells would change by as much against VASP's own.", "DD-RSH-CAM's share of exact exchange comes from the electronic permittivity in r²SCAN, and wasn't made self-consistent. Fitted to the screening in the random-phase approximation on r²SCAN's bands, its inverse range is 1.43 Å⁻¹.", "The search can still miss a lower structure. In 91 settled defects of a random sample, twelve further random starting structures at each charge that they held lowered the least energy at some Fermi level by over 0.1 eV in 11, in r²SCAN's first supercell. The median of those falls was 0.4 eV (17% of the gap), and the largest 1.9 eV. Counting unstable charges too, 27 of 424 states fell by over 0.1 eV. This record's values include no such further random structures.", "To scale any error here, 0.1 eV is 2.1% of this crystal's gap in HSE06. The tests and other runs of ours that the methods' notes cite mostly used earlier builds of the programs."], "on r²SCAN": ["Aligned by the mean electrostatic potential, HSE06's valence-band top lies 0.72 eV below r²SCAN's, and its conduction-band bottom 0.39 eV above r²SCAN's, whose gap is 3.63 eV with the supercell's settings. Unless it is said below, a deep level stays put while those edges move, so its depth changes by that edge's shift.", "With r²SCAN, VASP also relaxed the states that are stable or nearly so in a larger supercell, of 168 atoms whose images lie 12.8 Å apart, and corrected them likewise. That changed their energies by +0.05 eV at +1, +0.02 eV at 0, +0.03 eV at −1 and +0.10 eV at −2. The results include those changes, while the structures and the relaxation that follows a capture are the first cell's. Any other charge takes the change of the nearest one that was repeated. Counting from the valence-band top, the first cell alone gave (+1/−1) at 0.96 eV; (−1/−2) at 4.30 eV.", "The level (+1/−1) takes more than one electron at once (negative U), and there the charge 0 lies 0.12 eV higher.", "At a charge of −1, it has 6 O at 1.79 to 2.18 Å, where Ta had 6 O at 1.84 to 2.15 Å. At a charge of −2, with one unpaired electron and 56% of the atoms' spin on one Ti, it has 6 O at 1.85 to 2.18 Å, where Ta had 6 O at 1.84 to 2.15 Å. At a charge of +1, it has 6 O at 1.79 to 2.28 Å, where Ta had 6 O at 1.84 to 2.15 Å, and one O atom has moved 0.7 Å off its site, and two O have formed a bond of 1.50 Å.", "At a charge of 0 the defect can capture an electron from the conduction-band bottom, which frees 3.90 eV. The atoms then move, by 2.9 amu^½ Å in mass-weighted distance, and give 1.14 eV to phonons, so the emission peaks at 2.76 eV. Of that relaxation, 0.33 eV is the correction for the cell's size, mostly for the ions' polarisation beyond it. The motion and its forces are only those within the cell. By the forces that set off that motion, the phonons' mean energy is 54 meV, and so the Huang–Rhys factor is 21. That makes the band 0.59 eV wide at half its height in the cold, and 0.66 eV at 300 K. The two states' parabolas cross 1.7 eV up, which is the classical barrier to capture without light. Any error in HSE06's gap passes into these energies. This capture is at the level (0/−1), 0.84 eV above the valence-band top and 3.90 eV below the conduction-band bottom. That isn't among the levels above, since the state at a charge of 0 misses being stable by 0.12 eV where it comes nearest. In that state, with one unpaired electron and 60% of the atoms' spin on one O, it has 6 O at 1.79 to 2.15 Å, where Ta had 6 O at 1.84 to 2.15 Å. Stiff modes rule the phonons' mean energy, so the Huang–Rhys factor is a lower bound. This isn't the light of a transition within Ti's own d or f shells, which wasn't calculated. In our tests of an earlier version of this method in GaN, emission peaks were 0.15 to 0.9 eV too low, or 4 to 26% of its gap.", "Where Ti has a partly filled d or f shell, its levels are less sure, since r²SCAN misplaces such a shell.", "O₂ is taken as no richer than at 1000 K and 1 bar, and all else is at 0 K. With the Fermi level less than 1.81 eV below the conduction-band bottom its energy is below zero, so it would form until it had pushed the Fermi level back.", "The level (−1/−2) lies inside r²SCAN's own conduction band, and would leave the gap if it moved with that edge to HSE06's. In such a compound of Ta, HSE06's gap may be too wide as well as too narrow, and the levels' depths err with it. The edges' error also passes into the formation energies of charged states, and of those with a shallow or localised carrier.", "The search didn't go past a charge of +1, at which two O are bonded to each other. Such a state can often take a further hole, so a higher charge may be stable.", "The chemical potentials rest on energies at 0 K in r²SCAN, by our DFT code, of the elements, the host and any competing phases, each relaxed within its symmetry and searched for lower magnetic states in small cells. Those phases were picked from lists of known and predicted crystals by earlier calculations and learned potentials' estimates, so one may have been missed. Unmeasured cells that seem to be only the host with a little of the guest weren't counted."], "on HSE06": ["Our DFT code then relaxed the perfect cell and four of the defect's structures in HSE06, on the same lattice. The perfect cell's atoms moved by up to 0.04 Å, which gained 0.10 eV, and the defect's structures were given the same moves beforehand. The valence-band top and the gap of 4.75 eV are HSE06's by our DFT code for the crystal's own cell, whose atoms were relaxed likewise, but on a k-mesh and with its symmetry kept. That widened the gap by 0.01 eV.", "At each structure's end our DFT code searched for a lower electronic state, with the net spin free. The atoms were held in that search, so it can miss a state that is lower only once they have moved. For the states that count it found none more than 0.03 eV lower.", "With r²SCAN, VASP also relaxed the states that are stable or nearly so in a larger supercell, of 168 atoms whose images lie 12.8 Å apart, and corrected them likewise. That changed their energies by +0.05 eV at +1, +0.02 eV at 0, +0.03 eV at −1 and +0.10 eV at −2. HSE06 wasn't run in that cell, and its energies at those charges are given the same changes. Any other charge takes the change of the nearest one that was repeated.", "As the Fermi level rises through the gap, the defect's charge goes from +1 to −1, then −2. (+1/−1) lies 1.10 eV above the valence-band top and 3.65 eV below the conduction-band bottom. It takes more than one electron at once (negative U), and there the charge 0 lies 0.30 eV higher. (−1/−2) lies 4.26 eV above the valence-band top and 0.49 eV below the conduction-band bottom.", "Counting from the valence-band top, the study from r²SCAN's energies, in HSE06's gap of 4.74 eV on r²SCAN's structure, has (+1/−1) at 0.95 eV; (−1/−2) at 4.38 eV.", "At a charge of −1, it has 6 O at 1.77 to 2.19 Å, where Ta had 6 O at 1.83 to 2.15 Å. At a charge of −2, with one unpaired electron and 83% of the atoms' spin on one Ti, it has 6 O at 1.86 to 2.17 Å, where Ta had 6 O at 1.83 to 2.15 Å.", "The defect's own relaxation in HSE06 gained 0.04 eV at +1, 0.03 eV at 0, 0.01 eV at −1 and 0.11 eV at −2.", "The following capture's numbers are only for information, and aren't settled, since one of its two states isn't counted as stable. At a charge of 0 the defect can capture an electron from the conduction-band bottom, which frees 3.95 eV. The atoms then move, by 3.4 amu^½ Å in mass-weighted distance, and give 1.48 eV to phonons, so the emission peaks at 2.47 eV. Of that relaxation, 0.36 eV is the correction for the cell's size, mostly for the ions' polarisation beyond it. The motion and its forces are only those within the cell. By the forces that set off that motion, the phonons' mean energy is 56 meV, and so the Huang–Rhys factor is 27. That makes the band 0.68 eV wide at half its height in the cold, and 0.76 eV at 300 K. The two states' parabolas cross 1.0 eV up, which is the classical barrier to capture without light. Any error in HSE06's gap passes into these energies. This capture is at the level (0/−1), 0.80 eV above the valence-band top and 3.95 eV below the conduction-band bottom. That isn't among the levels above, since the state at a charge of 0 misses being stable by 0.30 eV where it comes nearest.", "Where Ti has a partly filled d or f shell, its levels are less sure, since its starting structures and spins come from semilocal functionals, and a hybrid too can misplace such a shell.", "In such a compound of Ta, HSE06's gap may be too wide as well as too narrow, and the levels' depths err with it.", "The search didn't go past a charge of +1, at which two O are bonded to each other. Such a state can often take a further hole, so a higher charge may be stable."], "on DD-RSH-CAM": ["Our DFT code then relaxed the perfect cell and four of the defect's structures in DD-RSH-CAM, on the same lattice. The perfect cell's atoms moved by up to 0.07 Å, which gained 0.39 eV, and the defect's structures were given the same moves beforehand. The valence-band top and the gap of 5.64 eV are DD-RSH-CAM's by our DFT code for the crystal's own cell, whose atoms were relaxed likewise, but on a k-mesh and with its symmetry kept. That widened the gap by 0.02 eV. DD-RSH-CAM's share of exact exchange falls from 100% at short range to 19% at long range, which is the inverse of the crystal's electronic permittivity, and is half way between at 0.3 Å. Where a band edge is made of d levels whose shell isn't full, DD-RSH-CAM's gap can be far too wide: by 1 to 3 eV in the monoxides from MnO to NiO (Liu et al., 2020, J. Phys.: Condens. Matter 32, 015502). In our tests it is 0.7 eV too wide in TiO₂, whose shell is empty, and in LiCoO₂, whose cobalt has no moment, it is 6.5 eV where HSE06 gives 4.2.", "At each structure's end our DFT code searched for a lower electronic state, with the net spin free. The atoms were held in that search, so it can miss a state that is lower only once they have moved. For the states that count it found none more than 0.03 eV lower.", "With r²SCAN, VASP also relaxed the states that are stable or nearly so in a larger supercell, of 168 atoms whose images lie 12.8 Å apart, and corrected them likewise. That changed their energies by +0.05 eV at +1, +0.02 eV at 0, +0.03 eV at −1 and +0.10 eV at −2. DD-RSH-CAM wasn't run in that cell, and its energies at those charges are given the same changes. Any other charge takes the change of the nearest one that was repeated.", "It takes more than one electron at once, but there the charge 0 lies 0.09 eV higher, so near that a negative U isn't shown. (−1/−2) lies 4.59 eV above the valence-band top and 1.06 eV below the conduction-band bottom.", "Counting from the valence-band top, the study from r²SCAN's energies, in HSE06's gap of 4.7 eV, has (+1/−1) at 0.95 eV; (−1/−2) at 4.38 eV. That puts (+1/−1) 3.79 eV and (−1/−2) 0.36 eV below HSE06's conduction-band bottom.", "At a charge of −2, with one unpaired electron and 86% of the atoms' spin on one Ti, it has 6 O at 1.87 to 2.17 Å, where Ta had 6 O at 1.82 to 2.14 Å.", "The defect's own relaxation in DD-RSH-CAM gained 0.06 eV at +1, 0.07 eV at 0, 0.01 eV at −1 and 0.18 eV at −2.", "The following capture's numbers are only for information, and aren't settled, since one of its two states isn't counted as stable. At a charge of 0 the defect can capture an electron from the conduction-band bottom, which frees 3.97 eV. The atoms then move, by 3.8 amu^½ Å in mass-weighted distance, and give 1.61 eV to phonons, so the emission peaks at 2.36 eV. Of that relaxation, 0.36 eV is the correction for the cell's size, mostly for the ions' polarisation beyond it. The motion and its forces are only those within the cell. By the forces that set off that motion, the phonons' mean energy is 55 meV, and so the Huang–Rhys factor is 29. That makes the band 0.70 eV wide at half its height in the cold, and 0.79 eV at 300 K. The two states' parabolas cross 0.87 eV up, which is the classical barrier to capture without light. Any error in DD-RSH-CAM's gap passes into these energies. This capture is at the level (0/−1), 1.67 eV above the valence-band top and 3.97 eV below the conduction-band bottom. That isn't among the levels above, since the state at a charge of 0 misses being stable by 0.09 eV where it comes nearest.", "Where Ti has a partly filled d or f shell, its levels are less sure, since its starting structures and spins come from semilocal functionals, and a hybrid too can misplace such a shell."]}, "run_times": ["HSE06 single point, with a search for lower states, in our DFT code, 2 runs (70 atoms): 178 to 444 s each on 8 vCPUs (AMD EPYC).", "HSE06 relaxation, with a search for lower states, in our DFT code (70 atoms): 16 s on one H200.", "HSE06 band edges of the host in our DFT code (14 atoms): 24 s on 16 vCPUs (AMD EPYC).", "HSE06 relaxation of the host's own cell in our DFT code (14 atoms): 191 s on 8 vCPUs (Intel Xeon).", "HSE06 band edges of the host in our DFT code (14 atoms): 157 s on 8 vCPUs (Intel Xeon).", "HSE06 relaxation, with a search for lower states, in our DFT code, 4 runs (70 atoms): 797 to 2,071 s each on 8 vCPUs (Intel Xeon).", "DD-RSH-CAM single point, with a search for lower states, in our DFT code, 2 runs (70 atoms): 234 to 620 s each on 8 vCPUs (AMD EPYC).", "DD-RSH-CAM relaxation, with a search for lower states, in our DFT code, 5 runs (70 atoms): 625 to 2,751 s each on 8 vCPUs (AMD EPYC, Intel Xeon).", "DD-RSH-CAM band edges of the host in our DFT code (14 atoms): 86 s on 16 vCPUs (AMD EPYC).", "DD-RSH-CAM relaxation of the host's own cell in our DFT code (14 atoms): 487 s on 8 vCPUs (Intel Xeon).", "DD-RSH-CAM band edges of the host in our DFT code (14 atoms): 159 s on 8 vCPUs (AMD EPYC).", "HSE06 single point of a reference in our DFT code, 2 runs (1 to 2 atoms): 27 to 37 s each on 8 vCPUs (AMD EPYC).", "r²SCAN single point, with a search for lower states, in our DFT code, 4 runs (70 atoms): 41 to 570 s each on 8 vCPUs (AMD EPYC, Intel Xeon).", "r²SCAN single point of a reference in our DFT code, 2 runs (1 to 2 atoms): 4 to 6 s each on 8 vCPUs (AMD EPYC).", "G₀W₀ of the host in our DFT code (14 atoms): 18 s on 16 vCPUs (AMD EPYC).", "G₀W₀ of a doped supercell in our DFT code, 2 runs (70 atoms): 185 to 188 s each on 16 vCPUs (Intel Xeon)."]}